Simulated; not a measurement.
{"step": "Al(acac)Cl2* → Al(acac)Cl* + Cl*", "abbreviations": {"acac": "acetylacetonate, C5H7O2"}, "face": "CoAl(110)", "about": "Part of a network of reactions for the thermal atomic layer deposition of CoAl on itself. The slab was cut from the crystal at rev-vdW-DF2's lattice (a = 2.839 Å), and is 6.2 Å thick, with its lowest 50% of atoms held and Al and Co outermost. It's the face that NiAl and RhAl have lowest in rev-vdW-DF2, and its surface energy is 5% above that of CoAl's own lowest, (210), at the middle of the film's range of chemical potentials. In rev-vdW-DF2's tests of this slab with Cl, CO and an adatom, a finer k-mesh than the energies' moved an energy of adsorption by up to 0.02 eV (0.8%), a wider cell (where the site was the same) by 0.006 eV (0.3%), and more held layers by 0.04 eV (1.9%), where the percentages are of those energies' mean size. The clean slab has no moment in rev-vdW-DF2, but r²SCAN+rVV10 has a magnetic state that is 41 meV an atom lower, which isn't used.", "method": "Plane-wave PAW DFT in our DFT code. rev-vdW-DF2 made the structures and vibrations, from starts that learned potentials proposed, and r²SCAN+rVV10, optB88-vdW and RPBE are single points on those structures. optB88-vdW is close kin to rev-vdW-DF2, so their agreement shows little, and RPBE has no dispersion, so it binds large fragments too weakly. A star marks what is adsorbed. Each fragment is alone in its cell on a clean face, where a film that grows is crowded and rough. Energies are electronic, with no zero-point energy unless they say so. The slab is Al56Co56, with its lowest 56 atoms held, in a cell of 1.60 nm² by 25 Å, with a dipole correction. Its k-mesh is 2×2 shifted for structures and 2×2 shifted for energies, which are extrapolated from a Gaussian smearing of 0.2 eV. Each energy had a search for lower electronic states. rev-vdW-DF2's also tested for a magnet, and the other methods have spin only where it found one. Wavenumbers are with the slab held still, so by the reduced mass the stretch of a bond to one of its atoms is too low, by up to about half where that atom is much the lighter. Reactants and products are each at their lowest found, and apart, from runs that aren't among those timed here. Free molecules and solids were relaxed in rev-vdW-DF2 too, in cells and meshes of their own, and each method has one cutoff for them and the slab. Atoms count as bonded within 1.22 times the sum of their covalent radii plus 0.1 Å, and hollows of different stacking aren't told apart.", "search": "The learned potential PET-MAD began 18 scans and 40 guesses with the bonds half made, and refined the lowest, which it also tried at 24 other places. Another learned potential climbed from 32 copies of the lowest tops. DFT tried 3 of the lowest paths, and a lower one may exist. Moves between sites and conformers are taken to be faster than the step. One calculator jumped between all these structures, which is the likely cause of any warning on its trajectory's energy.", "known_errors": ["Against 15 barriers of small molecules on Ru, Rh, Ir and NiAl, derived from measurements (three are those of functionals that match molecular beams, one of them RPBE), the mean absolute error was 0.41 eV (46% of the mean size) in rev-vdW-DF2, 0.50 (55%) in r²SCAN+rVV10, 0.35 (39%) in optB88-vdW and 0.16 (18%) in RPBE. On average rev-vdW-DF2 put the 7 from the gas 0.56 eV (77%) too low, the 5 splittings on the surface 0.29 eV (31%) too low and the 3 recombinations 0.28 eV (22%) too high. In rev-vdW-DF2, 29 differences between them of over 0.2 eV (0.87 on average) were 58% off, and 86% had the right sign. So rev-vdW-DF2 missed our pass mark (0.2 eV and 25%, with differences under 50% off and 85% right in sign). RPBE met it. Trends between faces are barely tested. No measured case had a halogen, a precursor or a large ligand, or was on Mo or a silicide.", "In all 26 whole reactions that were checked against tabulated enthalpies (of metal halides, carbonyls and RuO₄), all four methods put the way from the gaseous precursor to the film too far uphill, by a mean 1.6 to 1.9 eV a molecule (47% to 57% of the mean size). Their spread doesn't show this error, and how it's shared among the steps is unknown.", "A random 162 steps were searched again on PET-MAD alone, about three times as hard and from another seed. In rev-vdW-DF2 its top was over 0.1 eV lower (about 14% of a typical barrier) in 24, and that much higher in 11. Only 10 of the lower ones were converged saddles that lead to the products, and those were at most 0.5 eV lower.", "As a test of the program alone, VASP made r²SCAN+rVV10 single points on the same structures for 1099 steps of smaller fragments without spin. Its barriers differed from our DFT code's by a mean 0.004 eV (0.6% of their mean size), and by at most 0.03."], "outcome": "The top is a saddle that was converged on DFT's forces, with a negative curvature along its mode. DFT relaxations from its two sides gave the structures before and after it. Those could stop at 0.05 eV/Å, so either may be a shelf and no true minimum.", "top_above_the_reactants_eV": {"rev-vdW-DF2": 0.3, "r²SCAN+rVV10": 0.44, "optB88-vdW": 0.29, "RPBE": 0.35, "range": "0.15 eV, 43% of their mean size (0.15 eV without RPBE)"}, "top_above_the_free_molecule_eV": {"rev-vdW-DF2": -1.81, "r²SCAN+rVV10": -2.06, "optB88-vdW": -1.71, "RPBE": 0.63, "range": "2.69 eV, 173% of their mean size (0.35 eV without RPBE)", "signs": "differ, but only by RPBE's"}, "reaction_energy_eV": {"rev-vdW-DF2": -0.17, "r²SCAN+rVV10": -0.12, "optB88-vdW": -0.17, "RPBE": -0.2, "range": "0.08 eV, 48% of their mean size (0.05 eV without RPBE)", "signs": "agree"}, "rates": {"about": "By transition-state theory, at kT/h over the highest in free energy of the top and the two sides, with no tunnelling, diffusion or count of equivalent paths. Where two fragments meet, a constant is per site, and is to be multiplied by both coverages. The adsorbate's atoms vibrate harmonically on a rigid slab, with imaginary modes and those under 50 cm⁻¹ raised to that, which understates the entropy of what is loosely bound.", "°C": [200, 300, 400], "forward": {"rev-vdW-DF2_zero_point_change_to_the_top_eV": -0.01, "rev-vdW-DF2_prefactor_over_the_top_at_300_°C_per_s": "1.7e+12", "log10_rate_constant_per_s": {"rev-vdW-DF2": [9.1, 9.7, 10.0], "r²SCAN+rVV10": [7.7, 8.5, 9.0], "optB88-vdW": [9.3, 9.8, 10.1], "RPBE": [8.6, 9.3, 9.7], "range": [1.6, 1.3, 1.1], "range_without_RPBE": [1.6, 1.3, 1.1]}}, "backward": {"rev-vdW-DF2_zero_point_change_to_the_top_eV": 0.0, "rev-vdW-DF2_prefactor_over_the_top_at_300_°C_per_s": "2.3e+12", "log10_rate_constant_per_s": {"rev-vdW-DF2": [7.3, 8.2, 8.8], "r²SCAN+rVV10": [6.4, 7.4, 8.2], "optB88-vdW": [7.5, 8.3, 8.9], "RPBE": [6.5, 7.5, 8.3], "range": [1.1, 0.9, 0.7], "range_without_RPBE": [1.1, 0.9, 0.7]}}, "from_the_gas": {"about": "Of an ideal gas that is trapped at every collision, and then either leaves or takes this step, on 15 sites a nm².", "collisions_per_site_and_s_at_10_Pa": [5800.0, 5200.0, 4800.0], "log10_chance_per_collision": {"rev-vdW-DF2": [0.0, 0.0, 0.0], "r²SCAN+rVV10": [0.0, 0.0, 0.0], "optB88-vdW": [0.0, 0.0, 0.0], "RPBE": [-14.5, -13.3, -12.4], "range": [14.5, 13.3, 12.4], "range_without_RPBE": [0.0, 0.0, 0.0]}}}, "in_rev-vdW-DF2": {"apart": {"Al(acac)Cl2*": "Al to 2 Al and 1 Co; C to 1 Co (×3); O to 2 Al and 1 Co; O to 1 Al; Cl to 1 Co", "Al(acac)Cl*": "Al to 2 Al and 1 Co; C to 1 Co (×2); O to 1 Al (×2); C to 1 Al and 1 Co", "Cl*": "Cl to 1 Al and 2 Co"}, "along_the_path": {"before": {"eV_against_the_top_on_the_structures_mesh": -0.02, "parting_Al1–Cl17_Å": 2.68, "bonded": "Al to 2 Al and 1 Co; C to 1 Co (×3); O to 1 Al (×2); Cl to 1 Al and 2 Co"}, "top": {"eV_against_the_top_on_the_structures_mesh": 0.0, "parting_Al1–Cl17_Å": 2.83, "bonded": "Al to 2 Al and 1 Co; C to 1 Al and 1 Co (×2); O to 1 Al (×2); C to 1 Co; Cl to 1 Al and 1 Co"}, "after": {"eV_against_the_top_on_the_structures_mesh": -0.46, "parting_Al1–Cl17_Å": 4.81, "bonded": "Al to 2 Al and 1 Co; C to 1 Al and 1 Co; O to 1 Al (×2); C to 1 Co (×2); Cl to 1 Al and 2 Co"}}, "at_the_top": {"bonds_to_the_slab_Å": {"Al1–Co(s)": [2.46], "Al1–Al(s)": [2.67, 2.96], "C6–Co(s)": [2.05], "C6–Al(s)": [2.54], "O7–Al(s)": [1.89], "C8–Co(s)": [2.11], "C10–Co(s)": [2.04], "C10–Al(s)": [2.55], "O15–Al(s)": [1.96], "Cl17–Co(s)": [2.29], "Cl17–Al(s)": [2.41]}, "own_bonds_Å": {"C2–C6": 1.52, "Al1–O7": 1.84, "C6–O7": 1.46, "C6–C8": 1.48, "C8–C10": 1.44, "C10–C11": 1.51, "Al1–O15": 1.85, "C10–O15": 1.44, "Al1–Cl16": 2.12, "Al1–Cl17": 2.83}, "bader_charge_e": -1.47, "bader_charges_e": {"Al1": 2.27, "C2": 0.04, "C6": 0.26, "O7": -1.42, "C8": -0.16, "C10": 0.29, "C11": 0.04, "O15": -1.39, "Cl16": -0.81, "Cl17": -0.68}, "work_function_eV": {"clean": 5.01, "with_it": 4.97}, "d_band_centre_of_the_bonded_atoms_when_clean_eV": -0.72, "largest_move_of_a_slab_atom_Å": 0.21, "wavenumbers_cm-1": "45 54 85 95 121 134 143 180 187 193 223 251 254 289 295 308 321 357 367 430 460 496 537 539 579 678 753 768 900 931 990 1002 1012 1025 1101 1164 1214 1349 1353 1367 1405 1417 1421 1425 2894 2904 2951 2983 2992 2995 3024", "structure_Å": "Al1 0.00 0.00 2.07; C2 -0.56 -3.80 2.94; H3 -1.65 -3.90 2.79; H4 -0.39 -3.25 3.89; H5 -0.13 -4.80 3.03; C6 0.07 -3.04 1.79; O7 -0.53 -1.72 1.67; C8 1.55 -2.92 1.86; H9 2.02 -3.79 2.33; C10 2.36 -1.73 1.90; C11 3.62 -1.76 2.74; H12 3.35 -1.52 3.79; H13 4.35 -1.01 2.40; H14 4.10 -2.75 2.72; O15 1.81 -0.40 1.98; Cl16 -0.75 0.53 3.98; Cl17 1.08 2.60 1.83; Al(s) -0.19 -1.45 -0.17; Al(s) 2.22 0.09 0.12; Co(s) -0.14 0.99 -0.17; Co(s) -0.03 -3.93 -0.06; Co(s) 2.32 -2.39 -0.03; Al(s) -0.16 3.53 -0.02; Co(s) 2.21 2.54 -0.15"}}, "notes": ["Whatever has over nine atoms other than H is in a wider cell than the rest. Each energy is taken against its own cell's clean slab.", "In RPBE the reactant lies above the free molecule at this structure, so that method's rates here mean little.", "No barrier was sought between the gas and its adsorbed state."], "doubts": ["Some of these results are doubtful; see the notes after them."], "notes_on_the_results": {"doubts": ["Al(acac)Cl* had the program's warning on its electronic state: unconfirmed nonmagnetic state.", "On a rigid slab the saddle has no imaginary mode, so its lowest one is left out of the rates."]}, "run_times": ["a search for a fragment's poses with the learned potential PET-MAD (129 atoms): 823 s on 16 vCPUs (AMD EPYC).", "a search for a step's saddles with the learned potential PET-MAD (129 atoms): 1,518 s on 16 vCPUs (AMD EPYC).", "rev-vdW-DF2 search for a saddle and its ends in our DFT code, with the learned potential PET-MAD choosing the steps, 2 runs (129 atoms): 859 to 940 s each on 16 vCPUs (Intel Xeon).", "rev-vdW-DF2 relaxation of a slab in our DFT code (112 atoms): 90 s on 16 vCPUs (AMD EPYC).", "rev-vdW-DF2 single point on a slab in our DFT code, with a search for lower electronic states, 3 runs (112 to 129 atoms): 39 to 1,154 s each on 16 vCPUs (AMD EPYC).", "r²SCAN+rVV10 single point on a slab in our DFT code, with a search for lower electronic states, 2 runs (112 to 129 atoms): 175 to 229 s each on 16 vCPUs (AMD EPYC).", "optB88-vdW single point on a slab in our DFT code, with a search for lower electronic states, 2 runs (112 to 129 atoms): 59 to 85 s each on 16 vCPUs (AMD EPYC, Intel Xeon).", "RPBE single point on a slab in our DFT code, with a search for lower electronic states, 2 runs (112 to 129 atoms): 37 to 80 s each on 16 vCPUs (AMD EPYC, Intel Xeon).", "searches for saddles and their ends with a learned potential, and not DFT (129 atoms): 32 s on one shared H100.", "rev-vdW-DF2 force constants of an adsorbate by finite differences in our DFT code, 3 runs (129 atoms): 884 to 2,265 s each on 16 vCPUs (AMD EPYC, Intel Xeon)."]}